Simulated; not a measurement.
{"series": "A molecule breaks one of a surface atom's bonds (the etchant: HF; the proton's relay: H₂O; the surface: Si₀.₅Ge₀.₅(100)-(2×1), with one H on each dimer atom; the site: 5; the atom's end groups: F₂; the atom's bonds to the solid: 2; the earlier steps: 1 × HF; the kind of bond: one to the solid)", "what_changes": "the bond", "about": "These values are gathered from the members' own records, and the series may have further members that aren't given here. A pair of members is compared in the methods that have both. The methods disagree on it if two put it in opposite orders, each by more than any stated margin, and it's otherwise too close to tell if one is within that margin. Signs are counted likewise. A percentage is null where the mean size is within the margin. Agreement between methods doesn't show that they're right.", "quantities": [{"quantity": "the barrier from the lowest earlier minimum on the surface to the saddle, in eV", "methods_and_checks": ["Plane-wave PAW DFT on slabs in VASP 6.6.1, with no zero-point terms. A learned potential proposed the structures, r²SCAN+rVV10 converged them, and any other method is a single point on those. Where 17 saddles from the same search were set against experiments, mostly for small molecules on silicon and metals, r²SCAN+rVV10's energy from the gas was off by 0.38 eV on average (70% of their mean size), and too low in 16. Against seven measured activation energies of eliminations from silanes, halodisilanes and germanes in the gas, r²SCAN+rVV10 with zero-point terms was off by 0.18 eV on average (8%), and missed our mark on the changes between like reactions (0.28 eV off, or about 100% of their mean size). On those molecules ωB97M-V (7%) and CCSD(T) (5%) met our marks. The highest step of one atom's removal didn't predict the measured activation energies of eight whole etches of Si and SiO₂, and missed our mark. Three of those, all by halogens or their atoms, had a stage for which no path to a stable product was found, and the other five were off by 0.8 eV on average (about 80%). These checks, and any counts of repeated searches, are from calculations in our DFT code, another code. The quickest 26 of 28 steps that were searched afresh in both codes had the same sort of outcome, though in one a search found only a part of the path. Their r²SCAN+rVV10 barriers and other energies differed by a mean 0.018 eV (under 2%), and by at most 0.05 eV but for two reaction energies (0.13 and 0.28 eV), whose searches probably found different products. The other 2 weren't compared. RPBE has no dispersion term, so can put a state that dispersion binds, as it does a large adsorbed molecule, far too high. The methods' agreement is therefore also counted without it. A value “on a cluster” is a hybrid's on the slab, corrected to the named method on a cluster that is cut from it, and so isn't independent of that hybrid's."], "members": [{"member": "to *Ge (a back bond)", "note": "Its own record lists a doubt.", "r²SCAN+rVV10": 1.73, "HSE06-D3(BJ)": 1.9, "rev-vdW-DF2": 1.72, "RPBE": 1.91, "ωB97M-V on a cluster": 1.97}, {"member": "to *Si (a back bond)", "note": "Its own record lists a doubt.", "r²SCAN+rVV10": 1.85, "HSE06-D3(BJ)": 2.09, "rev-vdW-DF2": 1.8, "RPBE": 2.0, "ωB97M-V on a cluster": 2.23}], "agreement": {"margin": 0.03, "all methods but RPBE and ωB97M-V on a cluster": {"on_each_member's_sign": {"agree": 2, "disagree": 0}, "on_each_pair's_order": {"agree": 1, "disagree": 0}}, "all methods": {"on_each_member's_sign": {"agree": 2, "disagree": 0}, "on_each_pair's_order": {"agree": 1, "disagree": 0}}, "HSE06-D3(BJ) against r²SCAN+rVV10": {"on_each_member's_sign": {"agree": 2, "disagree": 0}, "on_each_pair's_order": {"agree": 1, "disagree": 0}, "mean_difference": 0.205, "mean_absolute_difference_as_percent_of_the_mean_size": 11.5, "mean_absolute_difference_in_changes_between_members_as_percent_of_their_mean_size": 58.3}, "rev-vdW-DF2 against r²SCAN+rVV10": {"on_each_member's_sign": {"agree": 2, "disagree": 0}, "on_each_pair's_order": {"agree": 1, "disagree": 0}, "mean_difference": -0.03, "mean_absolute_difference_as_percent_of_the_mean_size": 1.7, "mean_absolute_difference_in_changes_between_members_as_percent_of_their_mean_size": 33.3}, "RPBE against r²SCAN+rVV10": {"on_each_member's_sign": {"agree": 2, "disagree": 0}, "on_each_pair's_order": {"agree": 1, "disagree": 0}, "mean_difference": 0.165, "mean_absolute_difference_as_percent_of_the_mean_size": 9.2, "mean_absolute_difference_in_changes_between_members_as_percent_of_their_mean_size": 25.0}, "ωB97M-V on a cluster against r²SCAN+rVV10": {"on_each_member's_sign": {"agree": 2, "disagree": 0}, "on_each_pair's_order": {"agree": 1, "disagree": 0}, "mean_difference": 0.31, "mean_absolute_difference_as_percent_of_the_mean_size": 17.3, "mean_absolute_difference_in_changes_between_members_as_percent_of_their_mean_size": 116.7}}}, {"quantity": "the largest rise on the whole way from the reactants to the products, any desorption included, in eV", "methods_and_checks": ["Plane-wave PAW DFT on slabs in VASP 6.6.1, with no zero-point terms. A learned potential proposed the structures, r²SCAN+rVV10 converged them, and any other method is a single point on those. Where 17 saddles from the same search were set against experiments, mostly for small molecules on silicon and metals, r²SCAN+rVV10's energy from the gas was off by 0.38 eV on average (70% of their mean size), and too low in 16. Against seven measured activation energies of eliminations from silanes, halodisilanes and germanes in the gas, r²SCAN+rVV10 with zero-point terms was off by 0.18 eV on average (8%), and missed our mark on the changes between like reactions (0.28 eV off, or about 100% of their mean size). On those molecules ωB97M-V (7%) and CCSD(T) (5%) met our marks. The highest step of one atom's removal didn't predict the measured activation energies of eight whole etches of Si and SiO₂, and missed our mark. Three of those, all by halogens or their atoms, had a stage for which no path to a stable product was found, and the other five were off by 0.8 eV on average (about 80%). These checks, and any counts of repeated searches, are from calculations in our DFT code, another code. The quickest 26 of 28 steps that were searched afresh in both codes had the same sort of outcome, though in one a search found only a part of the path. Their r²SCAN+rVV10 barriers and other energies differed by a mean 0.018 eV (under 2%), and by at most 0.05 eV but for two reaction energies (0.13 and 0.28 eV), whose searches probably found different products. The other 2 weren't compared. RPBE has no dispersion term, so can put a state that dispersion binds, as it does a large adsorbed molecule, far too high. The methods' agreement is therefore also counted without it. A value “on a cluster” is a hybrid's on the slab, corrected to the named method on a cluster that is cut from it, and so isn't independent of that hybrid's."], "members": [{"member": "to *Ge (a back bond)", "note": "Its own record lists a doubt.", "r²SCAN+rVV10": 1.73, "HSE06-D3(BJ)": 1.9, "rev-vdW-DF2": 1.72, "RPBE": 1.91, "ωB97M-V on a cluster": 1.97}, {"member": "to *Si (a back bond)", "note": "Its own record lists a doubt.", "r²SCAN+rVV10": 1.85, "HSE06-D3(BJ)": 2.09, "rev-vdW-DF2": 1.8, "RPBE": 2.0, "ωB97M-V on a cluster": 2.23}], "agreement": {"margin": 0.03, "all methods but RPBE and ωB97M-V on a cluster": {"on_each_member's_sign": {"agree": 2, "disagree": 0}, "on_each_pair's_order": {"agree": 1, "disagree": 0}}, "all methods": {"on_each_member's_sign": {"agree": 2, "disagree": 0}, "on_each_pair's_order": {"agree": 1, "disagree": 0}}, "HSE06-D3(BJ) against r²SCAN+rVV10": {"on_each_member's_sign": {"agree": 2, "disagree": 0}, "on_each_pair's_order": {"agree": 1, "disagree": 0}, "mean_difference": 0.205, "mean_absolute_difference_as_percent_of_the_mean_size": 11.5, "mean_absolute_difference_in_changes_between_members_as_percent_of_their_mean_size": 58.3}, "rev-vdW-DF2 against r²SCAN+rVV10": {"on_each_member's_sign": {"agree": 2, "disagree": 0}, "on_each_pair's_order": {"agree": 1, "disagree": 0}, "mean_difference": -0.03, "mean_absolute_difference_as_percent_of_the_mean_size": 1.7, "mean_absolute_difference_in_changes_between_members_as_percent_of_their_mean_size": 33.3}, "RPBE against r²SCAN+rVV10": {"on_each_member's_sign": {"agree": 2, "disagree": 0}, "on_each_pair's_order": {"agree": 1, "disagree": 0}, "mean_difference": 0.165, "mean_absolute_difference_as_percent_of_the_mean_size": 9.2, "mean_absolute_difference_in_changes_between_members_as_percent_of_their_mean_size": 25.0}, "ωB97M-V on a cluster against r²SCAN+rVV10": {"on_each_member's_sign": {"agree": 2, "disagree": 0}, "on_each_pair's_order": {"agree": 1, "disagree": 0}, "mean_difference": 0.31, "mean_absolute_difference_as_percent_of_the_mean_size": 17.3, "mean_absolute_difference_in_changes_between_members_as_percent_of_their_mean_size": 116.7}}}, {"quantity": "the saddle's energy from the gas, in eV", "methods_and_checks": ["Plane-wave PAW DFT on slabs in VASP 6.6.1, with no zero-point terms. A learned potential proposed the structures, r²SCAN+rVV10 converged them, and any other method is a single point on those. Where 17 saddles from the same search were set against experiments, mostly for small molecules on silicon and metals, r²SCAN+rVV10's energy from the gas was off by 0.38 eV on average (70% of their mean size), and too low in 16. Against seven measured activation energies of eliminations from silanes, halodisilanes and germanes in the gas, r²SCAN+rVV10 with zero-point terms was off by 0.18 eV on average (8%), and missed our mark on the changes between like reactions (0.28 eV off, or about 100% of their mean size). On those molecules ωB97M-V (7%) and CCSD(T) (5%) met our marks. The highest step of one atom's removal didn't predict the measured activation energies of eight whole etches of Si and SiO₂, and missed our mark. Three of those, all by halogens or their atoms, had a stage for which no path to a stable product was found, and the other five were off by 0.8 eV on average (about 80%). These checks, and any counts of repeated searches, are from calculations in our DFT code, another code. The quickest 26 of 28 steps that were searched afresh in both codes had the same sort of outcome, though in one a search found only a part of the path. Their r²SCAN+rVV10 barriers and other energies differed by a mean 0.018 eV (under 2%), and by at most 0.05 eV but for two reaction energies (0.13 and 0.28 eV), whose searches probably found different products. The other 2 weren't compared. RPBE has no dispersion term, so can put a state that dispersion binds, as it does a large adsorbed molecule, far too high. The methods' agreement is therefore also counted without it. A value “on a cluster” is a hybrid's on the slab, corrected to the named method on a cluster that is cut from it, and so isn't independent of that hybrid's."], "members": [{"member": "to *Ge (a back bond)", "note": "Its own record lists a doubt.", "r²SCAN+rVV10": 0.7, "HSE06-D3(BJ)": 1.03, "rev-vdW-DF2": 0.79, "RPBE": 1.59, "ωB97M-V on a cluster": 1.08}, {"member": "to *Si (a back bond)", "note": "Its own record lists a doubt.", "r²SCAN+rVV10": 0.79, "HSE06-D3(BJ)": 1.18, "rev-vdW-DF2": 0.84, "RPBE": 1.7, "ωB97M-V on a cluster": 1.31}], "agreement": {"margin": 0.03, "all methods but RPBE and ωB97M-V on a cluster": {"on_each_member's_sign": {"agree": 2, "disagree": 0}, "on_each_pair's_order": {"agree": 1, "disagree": 0}}, "all methods": {"on_each_member's_sign": {"agree": 2, "disagree": 0}, "on_each_pair's_order": {"agree": 1, "disagree": 0}}, "HSE06-D3(BJ) against r²SCAN+rVV10": {"on_each_member's_sign": {"agree": 2, "disagree": 0}, "on_each_pair's_order": {"agree": 1, "disagree": 0}, "mean_difference": 0.36, "mean_absolute_difference_as_percent_of_the_mean_size": 48.3, "mean_absolute_difference_in_changes_between_members_as_percent_of_their_mean_size": 66.7}, "rev-vdW-DF2 against r²SCAN+rVV10": {"on_each_member's_sign": {"agree": 2, "disagree": 0}, "on_each_pair's_order": {"agree": 1, "disagree": 0}, "mean_difference": 0.07, "mean_absolute_difference_as_percent_of_the_mean_size": 9.4, "mean_absolute_difference_in_changes_between_members_as_percent_of_their_mean_size": 44.4}, "RPBE against r²SCAN+rVV10": {"on_each_member's_sign": {"agree": 2, "disagree": 0}, "on_each_pair's_order": {"agree": 1, "disagree": 0}, "mean_difference": 0.9, "mean_absolute_difference_as_percent_of_the_mean_size": 120.8, "mean_absolute_difference_in_changes_between_members_as_percent_of_their_mean_size": 22.2}, "ωB97M-V on a cluster against r²SCAN+rVV10": {"on_each_member's_sign": {"agree": 2, "disagree": 0}, "on_each_pair's_order": {"agree": 1, "disagree": 0}, "mean_difference": 0.45, "mean_absolute_difference_as_percent_of_the_mean_size": 60.4, "mean_absolute_difference_in_changes_between_members_as_percent_of_their_mean_size": 155.6}}}, {"quantity": "the adsorption energy, in eV", "methods_and_checks": ["Plane-wave PAW DFT on slabs in VASP 6.6.1, with no zero-point terms. A learned potential proposed the structures, r²SCAN+rVV10 converged them, and any other method is a single point on those. Where 17 saddles from the same search were set against experiments, mostly for small molecules on silicon and metals, r²SCAN+rVV10's energy from the gas was off by 0.38 eV on average (70% of their mean size), and too low in 16. Against seven measured activation energies of eliminations from silanes, halodisilanes and germanes in the gas, r²SCAN+rVV10 with zero-point terms was off by 0.18 eV on average (8%), and missed our mark on the changes between like reactions (0.28 eV off, or about 100% of their mean size). On those molecules ωB97M-V (7%) and CCSD(T) (5%) met our marks. The highest step of one atom's removal didn't predict the measured activation energies of eight whole etches of Si and SiO₂, and missed our mark. Three of those, all by halogens or their atoms, had a stage for which no path to a stable product was found, and the other five were off by 0.8 eV on average (about 80%). These checks, and any counts of repeated searches, are from calculations in our DFT code, another code. The quickest 26 of 28 steps that were searched afresh in both codes had the same sort of outcome, though in one a search found only a part of the path. Their r²SCAN+rVV10 barriers and other energies differed by a mean 0.018 eV (under 2%), and by at most 0.05 eV but for two reaction energies (0.13 and 0.28 eV), whose searches probably found different products. The other 2 weren't compared. RPBE has no dispersion term, so can put a state that dispersion binds, as it does a large adsorbed molecule, far too high. The methods' agreement is therefore also counted without it. A value “on a cluster” is a hybrid's on the slab, corrected to the named method on a cluster that is cut from it, and so isn't independent of that hybrid's."], "members": [{"member": "to *Ge (a back bond)", "note": "Its own record lists a doubt.", "r²SCAN+rVV10": -1.03, "HSE06-D3(BJ)": -0.87, "rev-vdW-DF2": -0.93, "RPBE": -0.33, "ωB97M-V on a cluster": -0.89}, {"member": "to *Si (a back bond)", "note": "Its own record lists a doubt.", "r²SCAN+rVV10": -1.07, "HSE06-D3(BJ)": -0.91, "rev-vdW-DF2": -0.96, "RPBE": -0.3, "ωB97M-V on a cluster": -0.91}], "agreement": {"margin": 0.03, "all methods but RPBE and ωB97M-V on a cluster": {"on_each_member's_sign": {"agree": 2, "disagree": 0}, "on_each_pair's_order": {"agree": 0, "disagree": 0, "too_close_to_tell": 1}}, "all methods": {"on_each_member's_sign": {"agree": 2, "disagree": 0}, "on_each_pair's_order": {"agree": 0, "disagree": 0, "too_close_to_tell": 1}}, "HSE06-D3(BJ) against r²SCAN+rVV10": {"on_each_member's_sign": {"agree": 2, "disagree": 0}, "on_each_pair's_order": {"agree": 1, "disagree": 0}, "mean_difference": 0.16, "mean_absolute_difference_as_percent_of_the_mean_size": 15.2, "mean_absolute_difference_in_changes_between_members_as_percent_of_their_mean_size": 0.0}, "rev-vdW-DF2 against r²SCAN+rVV10": {"on_each_member's_sign": {"agree": 2, "disagree": 0}, "on_each_pair's_order": {"agree": 0, "disagree": 0, "too_close_to_tell": 1}, "mean_difference": 0.105, "mean_absolute_difference_as_percent_of_the_mean_size": 10.0, "mean_absolute_difference_in_changes_between_members_as_percent_of_their_mean_size": 25.0}, "RPBE against r²SCAN+rVV10": {"on_each_member's_sign": {"agree": 2, "disagree": 0}, "on_each_pair's_order": {"agree": 0, "disagree": 0, "too_close_to_tell": 1}, "mean_difference": 0.735, "mean_absolute_difference_as_percent_of_the_mean_size": 70.0, "mean_absolute_difference_in_changes_between_members_as_percent_of_their_mean_size": 175.0}, "ωB97M-V on a cluster against r²SCAN+rVV10": {"on_each_member's_sign": {"agree": 2, "disagree": 0}, "on_each_pair's_order": {"agree": 0, "disagree": 0, "too_close_to_tell": 1}, "mean_difference": 0.15, "mean_absolute_difference_as_percent_of_the_mean_size": 14.3, "mean_absolute_difference_in_changes_between_members_as_percent_of_their_mean_size": 50.0}}}, {"quantity": "the reaction energy, in eV", "methods_and_checks": ["Plane-wave PAW DFT on slabs in VASP 6.6.1, with no zero-point terms. A learned potential proposed the structures, r²SCAN+rVV10 converged them, and any other method is a single point on those. Where 17 saddles from the same search were set against experiments, mostly for small molecules on silicon and metals, r²SCAN+rVV10's energy from the gas was off by 0.38 eV on average (70% of their mean size), and too low in 16. Against seven measured activation energies of eliminations from silanes, halodisilanes and germanes in the gas, r²SCAN+rVV10 with zero-point terms was off by 0.18 eV on average (8%), and missed our mark on the changes between like reactions (0.28 eV off, or about 100% of their mean size). On those molecules ωB97M-V (7%) and CCSD(T) (5%) met our marks. The highest step of one atom's removal didn't predict the measured activation energies of eight whole etches of Si and SiO₂, and missed our mark. Three of those, all by halogens or their atoms, had a stage for which no path to a stable product was found, and the other five were off by 0.8 eV on average (about 80%). These checks, and any counts of repeated searches, are from calculations in our DFT code, another code. The quickest 26 of 28 steps that were searched afresh in both codes had the same sort of outcome, though in one a search found only a part of the path. Their r²SCAN+rVV10 barriers and other energies differed by a mean 0.018 eV (under 2%), and by at most 0.05 eV but for two reaction energies (0.13 and 0.28 eV), whose searches probably found different products. The other 2 weren't compared. RPBE has no dispersion term, so can put a state that dispersion binds, as it does a large adsorbed molecule, far too high. The methods' agreement is therefore also counted without it. A value “on a cluster” is a hybrid's on the slab, corrected to the named method on a cluster that is cut from it, and so isn't independent of that hybrid's."], "members": [{"member": "to *Ge (a back bond)", "note": "Its own record lists a doubt.", "r²SCAN+rVV10": -0.07, "HSE06-D3(BJ)": 0.13, "rev-vdW-DF2": 0.07, "RPBE": 0.39, "ωB97M-V on a cluster": -0.02}, {"member": "to *Si (a back bond)", "note": "Its own record lists a doubt.", "r²SCAN+rVV10": -0.3, "HSE06-D3(BJ)": -0.1, "rev-vdW-DF2": -0.22, "RPBE": 0.08, "ωB97M-V on a cluster": -0.27}], "agreement": {"margin": 0.03, "all methods but RPBE and ωB97M-V on a cluster": {"on_each_member's_sign": {"agree": 1, "disagree": 1}, "on_each_pair's_order": {"agree": 1, "disagree": 0}}, "all methods": {"on_each_member's_sign": {"agree": 0, "disagree": 2}, "on_each_pair's_order": {"agree": 1, "disagree": 0}}, "HSE06-D3(BJ) against r²SCAN+rVV10": {"on_each_member's_sign": {"agree": 1, "disagree": 1}, "on_each_pair's_order": {"agree": 1, "disagree": 0}, "mean_difference": 0.2, "mean_absolute_difference_as_percent_of_the_mean_size": 108.1, "mean_absolute_difference_in_changes_between_members_as_percent_of_their_mean_size": 0.0}, "rev-vdW-DF2 against r²SCAN+rVV10": {"on_each_member's_sign": {"agree": 1, "disagree": 1}, "on_each_pair's_order": {"agree": 1, "disagree": 0}, "mean_difference": 0.11, "mean_absolute_difference_as_percent_of_the_mean_size": 59.5, "mean_absolute_difference_in_changes_between_members_as_percent_of_their_mean_size": 26.1}, "RPBE against r²SCAN+rVV10": {"on_each_member's_sign": {"agree": 0, "disagree": 2}, "on_each_pair's_order": {"agree": 1, "disagree": 0}, "mean_difference": 0.42, "mean_absolute_difference_as_percent_of_the_mean_size": 227.0, "mean_absolute_difference_in_changes_between_members_as_percent_of_their_mean_size": 34.8}, "ωB97M-V on a cluster against r²SCAN+rVV10": {"on_each_member's_sign": {"agree": 1, "disagree": 0, "too_close_to_tell": 1}, "on_each_pair's_order": {"agree": 1, "disagree": 0}, "mean_difference": 0.04, "mean_absolute_difference_as_percent_of_the_mean_size": 21.6, "mean_absolute_difference_in_changes_between_members_as_percent_of_their_mean_size": 8.7}}}]}